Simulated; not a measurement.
{"formula": "Sr2CaPd3As4", "space_group": "P-4m2", "property": "electric field gradients and quadrupole couplings", "method": {"name": "r²SCAN", "program": "dft", "known_error": "In our tests on 74 crystals, 83 quadrupole couplings of various elements lay typically 10% from the measured ones, and within 25% four times in five, though small ones can be far off."}, "notes": ["The gradients are for atoms at rest. Vzz is the tensor's principal value of largest size. A coupling is the size of eQVzz/h, for the isotope's tabulated quadrupole moment Q (Stone, IAEA, INDC(NDS)-0833, 2021). A site's number counts its element's sites in the structure's order."], "caution": "Some of these results are doubtful; see the notes after them.", "values": {"sites": {"Sr": {"Vzz_1e21_V_per_m2": 2.32, "asymmetry": 0.03, "isotope": "87Sr", "quadrupole_coupling_size_MHz": 17.1, "highest_NQR_line_MHz": 2.85}, "Ca": {"Vzz_1e21_V_per_m2": 0.18, "asymmetry": 0.0, "isotope": "43Ca", "quadrupole_coupling_size_MHz": 0.182, "highest_NQR_line_MHz": 0.039}, "Pd1": {"Vzz_1e21_V_per_m2": null}, "Pd2": {"Vzz_1e21_V_per_m2": null}, "As1": {"Vzz_1e21_V_per_m2": -12.1, "asymmetry": 0.0, "Vzz_axis": "along c", "isotope": "75As", "quadrupole_coupling_size_MHz": 91.1, "highest_NQR_line_MHz": 45.6}, "As2": {"Vzz_1e21_V_per_m2": -15.0, "asymmetry": 0.0, "Vzz_axis": "along c", "isotope": "75As", "quadrupole_coupling_size_MHz": 113, "highest_NQR_line_MHz": 56.5}, "As3": {"Vzz_1e21_V_per_m2": -16.1, "asymmetry": 0.43, "Vzz_axis": "at right angles to c", "isotope": "75As", "quadrupole_coupling_size_MHz": 121, "highest_NQR_line_MHz": 62.4}}}, "structure": {"cell": {"a": 4.463, "c": 10.964}, "sites": [["Sr", "2g", 0, 0.5, 0.2705], ["Ca", "1a", 0, 0, 0], ["Pd", "1b", 0.5, 0.5, 0], ["Pd", "2g", 0, 0.5, 0.6083], ["As", "1c", 0.5, 0.5, 0.5], ["As", "1d", 0, 0, 0.5], ["As", "2g", 0, 0.5, 0.8408]], "relaxed_in": "r²SCAN", "starting_structure": "a calculated one from the Alexandria database"}, "ground_state": {"method": "r²SCAN", "program": "dft", "energy_above_hull_meV_per_atom": 100, "magnetic_order": "none"}, "notes_on_the_results": {"notes": ["In 10²¹ V/m², Vzz comes out as −1.95 (asymmetry 0.00) at Pd1 and −4.23 (asymmetry 0.25) at Pd2. That isn't given as a value, since it's what is left of large parts that cancel, on which our codes have disagreed.", "By Löwdin's projections, As1's p orbital along the axis of Vzz holds 1.30 electrons, and the two across it 1.10 each on average; As2's p orbital along the axis of Vzz holds 1.32 electrons, and the two across it 1.09 each on average; As3's p orbital along the axis of Vzz holds 1.43 electrons, and the two across it 1.25 each on average. These counts move charge from anions to cations, so they compare only between sites with like neighbours, and to about 0.03 electron. In our tests such counts followed large changes of a gradient, but not always those of about 10%.", "At Sr and Ca, a coarser mesh of k-points may change the gradient by up to a quarter, or by 0.04 × 10²¹ V/m² where it is small."]}, "run_times": {"this_property": ["r²SCAN single point with electric field gradients (10 atoms, 1,800 k-points): 27 s on 16 vCPUs (AMD EPYC).", "r²SCAN single point with electric field gradients (10 atoms, 784 k-points): 39 s on 4 vCPUs (AMD EPYC).", "r²SCAN single point (10 atoms, 384 k-points): 34 s on 4 vCPUs (AMD EPYC).", "Together these used 12 vCPU-minutes."]}}